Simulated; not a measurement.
{"formula": "LuNi2O4", "space_group": "Fd-3m", "property": "magnetic moments under pressure", "method": {"name": "r²SCAN+U (U = 2.4 eV on Ni), from cells of slightly less and more volume with the shape and atoms relaxed, at 0 K", "program": "dft", "known_error": "In our tests of r²SCAN on three strongly magnetic metals, the net moment's fall with pressure was within 12% of the measured one in two of them, but three times too small in YFe₂, and in 29 crystals whose d ln m/d ln V was 1 or more, another meta-GGA found no magnetic order in half, and typically differed by a factor of two in the rest."}, "notes": ["The remaining notes are on the crystal's structure and ground state.", "r²SCAN+U can choose the wrong magnetic order, or give one to a crystal that really has none."], "caution": "Some of these results are doubtful; see the notes after them.", "structure": {"origin_choice": 2, "cell": {"a": 8.598}, "sites": [["Lu", "8a", 0.125, 0.125, 0.125], ["Ni", "16d", 0.5, 0.5, 0.5], ["O", "32e", 0.2644, 0.2644, 0.2644]], "relaxed_in": "r²SCAN+U (U = 2.4 eV on Ni)", "starting_structure": "a calculated one from the Open Quantum Materials Database"}, "values": {"log_moment_slope_with_log_volume": 0.56, "hydrostatic_bulk_modulus_GPa": 171}, "ground_state": {"method": "r²SCAN+U", "program": "dft", "energy_above_hull_meV_per_atom": 154, "magnetic_order": "ferromagnetic"}, "notes_on_the_results": {"notes": ["With 2% less and more volume (steps of 0.02 in ln V), and the shape and atoms relaxed, in the same magnetic order, the pressure changes by +3.58 and −3.28 GPa, which is a bulk modulus of 171 GPa.", "The integral of the spin density's size, which is 0.50 μB per atom, changes by −1.10% when squeezed and by +1.13% when stretched, so d ln m/d ln V is 0.56. The net moment doesn't change.", "In this method a strain lowers the structure's energy, so it is mechanically unstable, and these results are for it with its symmetry kept.", "The remaining notes are on the crystal's structure and ground state.", "The crystal comes out as a metal with its U, which suits insulators: a U favours moments, and an order of charges or orbitals that would open a gap can be missed."]}, "run_times": {"this_property": ["r²SCAN+U relaxation in a fixed cell, 3 runs (14 atoms, 8×8×8 k-mesh, spin-polarised): from 13 s (2 steps) to 19 s (3 steps) on 16 vCPUs (AMD EPYC), summing to 49 s."]}}